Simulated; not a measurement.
{"formula": "Rb2B2P2S9", "space_group": "Pmn2_1", "property": "refractive index and optical absorption", "method": {"name": "r²SCAN+rVV10 by independent particles, moved to HSE06's gap, without excitons, local fields, phonons or spin–orbit coupling", "program": "dft", "known_error": "In our tests on 54 crystals with direct gaps over 1.2 eV, it missed the refractive index measured below the gap by 3% on average, while Abbe numbers were about a quarter too high, and absorption near the edge was often only half the measured."}, "notes": ["The onsets share the error of HSE06's gap. In our tests on 150 semiconductors to which it gave 1 to 4 eV, HSE06 missed the measured gap by 0.3 eV on average, and was up to about 1 eV too narrow in ionic ones.", "Coordinates of k are in the reciprocal axes of the conventional cell.", "The remaining notes are on the crystal's structure and ground state.", "The gap in r²SCAN+rVV10 is typically 20 to 30% too narrow, by our tests."], "values": {"refractive_index_at_long_wavelengths": 2.13, "electronic_permittivity": 4.54, "refractive_index_at_589_nm": 2.21, "refractive_index_at_589_nm_by_polarisation": {"along a": 2.24, "along b": 2.19, "along c": 2.19}, "birefringence_at_long_wavelengths": 0.042, "birefringence_at_589_nm": 0.054, "abbe_number": 20, "onset_of_direct_absorption_at_1_per_μm_eV": 3.79, "onset_above_band_gap_eV": 0.28, "onset_of_direct_absorption_at_10_per_μm_eV": 4.71, "direct_absorption_at_589_nm_per_μm": 0, "efficiency_of_an_ideal_solar_cell_0.5_μm_thick_by_direct_absorption_percent": 0.5}, "structure": {"cell": {"a": 6.407, "b": 11.864, "c": 9.356}, "sites": [["Rb", "2a", 0, 0.097, 0], ["Rb", "2a", 0, 0.5831, 0.3692], ["B", "4b", 0.2441, 0.7934, 0.0534], ["P", "2a", 0, 0.565, 0.9719], ["P", "2a", 0, 0.791, 0.7545], ["S", "2a", 0, 0.1525, 0.6447], ["S", "2a", 0, 0.4003, 0.9831], ["S", "2a", 0, 0.6116, 0.7539], ["S", "2a", 0, 0.8308, 0.5508], ["S", "2a", 0, 0.8472, 0.1566], ["S", "4b", 0.2362, 0.3705, 0.564], ["S", "4b", 0.2393, 0.1512, 0.3574]], "relaxed_in": "r²SCAN+rVV10", "starting_structure": "a guess, made by putting other elements into another crystal's structure, and relaxing or resizing it with learned potentials"}, "ground_state": {"method": "r²SCAN+rVV10", "program": "dft", "energy_above_hull_meV_per_atom": 0, "magnetic_order": "none"}, "notes_on_the_results": {"notes": ["Every transition is moved up by 0.75 eV, which makes the least direct gap 3.51 eV, as in HSE06. That is also its band gap.", "The transition across r²SCAN+rVV10's least direct gap, at the zone-boundary point k = (0, 0.5, 0), is weak: its Kane energy 2|p|²/m is 0.05 eV, as a mean over polarisations (0.14 along a, 0.00 along b and 0.00 along c). That is summed over the 2 transitions within about 0.03 eV of the lowest. The first transition at that point whose mean Kane energy is 1 eV or more lies 0.67 eV higher.", "Some polarisation reaches 1 per μm at 3.72 eV, and at 3.98 eV all of them do, a spread of 0.26 eV. By axis, it is first reached at 3.72 eV along a, 3.95 eV along b and 3.98 eV along c.", "Up to 11 eV, the mean ε₂, smoothed by 0.1 eV, has peaks of 6.1 at 5.4 eV, 6.2 at 6.4 eV and 7.1 at 8.6 eV."]}, "run_times": {"this_property": ["HSE06 single point with band energies (30 atoms, 18 k-points, bands at 6 k-points): 25 s on 32 vCPUs (Intel Xeon).", "r²SCAN+rVV10 single point with independent-particle optics (30 atoms, 45 k-points, 219 bands, k·p interpolation between the k-points): 69 s on 16 vCPUs (Intel Xeon).", "r²SCAN+rVV10 single point with independent-particle optics (30 atoms, 45 k-points, 1 k-point for the optics, 59 empty bands): 56 s on 16 vCPUs (Intel Xeon).", "Together these used 47 vCPU-minutes."]}}